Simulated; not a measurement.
{"formula": "SrRh2Ga2", "space_group": "Fddd", "property": "relaxed structure and formation energy", "method": {"name": "r²SCAN", "program": "dft", "known_error": "On alloys and other crystals with few anions or none in our tests, it missed measured formation enthalpies by 0.05 eV per atom and volumes by 1.5% on average."}, "notes": ["A learned potential took the relaxation's first steps, and DFT finished it. No distortion of lower symmetry was looked for, except any that an order of spins or orbitals brings, so the crystal may be unstable against one.", "The hull is built from a list of measured and predicted phases of these elements, in the same method. Most of those were relaxed by a learned potential and then loosely by DFT, which in a few left the potential's cell as it was.", "In our tests the cohesive energies of 22 transition metals missed by 0.4 eV per atom on average, and a compound carries its elements' errors in proportion.", "Our list of phases has no other structure of this formula, so none was compared."], "caution": "Some of these results are doubtful; see the notes after them.", "values": {"formation_energy_eV_per_atom": -0.769, "energy_above_hull_meV_per_atom": 0, "cohesive_energy_eV_per_atom": 4.44, "band_gap_eV": 0.0, "states_at_fermi_level_per_eV_per_atom": 0.017, "unenhanced_sommerfeld_coefficient_mJ_per_K2_per_mol_of_atoms": 0.04, "density_g_per_cm3": 7.06, "volume_Å3_per_atom": 20.35, "magnetic_order": "none", "dimensions_of_bonding": 3, "is_polar": false, "nearest_neighbours_Å": {"Rh–Ga": 2.41, "Sr–Rh": 3.29}, "neighbours": {"Sr": "8 Rh (4 at 3.29 and 4 at 3.49 Å) and 10 Ga (2 at 3.36, 4 at 3.46 and 4 at 3.72 Å)", "Rh": "4 Ga (2 at 2.41 and 2 at 2.46 Å), 3 Rh (2 at 3.01 and 1 at 3.13 Å) and 4 Sr (2 at 3.29 and 2 at 3.49 Å)", "Ga": "4 Rh (2 at 2.41 and 2 at 2.46 Å), 2 Ga at 3.24 Å and 5 Sr (1 at 3.36, 2 at 3.46 and 2 at 3.72 Å)"}, "lowest_mixture_of_other_formulas": [{"formula": "SrRh2Ga3", "space_group": "Cmcm", "share_of_atoms": 0.4, "formation_energy_eV_per_atom": -0.736, "structure_is_from": "OQMD"}, {"formula": "SrRh3Ga2", "space_group": "P6/mmm", "share_of_atoms": 0.4, "formation_energy_eV_per_atom": -0.7, "structure_is_from": "OQMD"}, {"formula": "SrRhGa", "space_group": "P4/nmm", "share_of_atoms": 0.2, "formation_energy_eV_per_atom": -0.699, "structure_is_from": "OQMD"}], "energy_above_that_mixture_meV_per_atom": -54}, "structure": {"origin_choice": 2, "cell": {"a": 5.787, "b": 10.506, "c": 13.391}, "sites": [["Sr", "8a", 0.125, 0.125, 0.125], ["Rh", "16g", 0.125, 0.125, 0.5082], ["Ga", "16f", 0.125, 0.4447, 0.125]], "relaxed_in": "r²SCAN", "before_relaxation": {"source": "a calculated one from the Materials Project", "space_group": "Fddd", "origin_choice": 2, "cell": {"a": 5.794, "b": 10.505, "c": 13.401}, "sites": [["Sr", "8a", 0.125, 0.125, 0.125], ["Rh", "16g", 0.125, 0.125, 0.5082], ["Ga", "16f", 0.125, 0.4446, 0.125]]}}, "notes_on_the_results": {"notes": ["The states at the Fermi level are averaged over about 0.1 eV. The mesh of k-points doesn't resolve so few, so they and the Sommerfeld coefficient are only rough.", "The formation energy is relative to fcc Sr (ferromagnetic in r²SCAN, unlike the real metal; the moments lower it by about 8 meV per atom), fcc Rh and α-Ga.", "The relaxed crystal is itself among the listed phases, one from the Materials Project, and the Materials Project or the COD lists a sample in its space group.", "No moments survive from a start with parallel spins.", "Any gap is under 0.05 eV, as the valence and conduction bands touch or nearly do.", "Its bands, in r²SCAN, touch or overlap only slightly, and that functional can close a real gap."]}, "run_times": {"relaxation_and_ground_state": ["r²SCAN single point, 5 runs (10 atoms): from 9 s (240 k-points) to 13 s (48 k-points, spin-polarised) on 4 vCPUs (AMD EPYC), summing to 50 s.", "r²SCAN relaxation (10 atoms, 5×5×5 k-mesh, 6 steps): 13 s on 16 vCPUs (AMD EPYC).", "r²SCAN single point with band energies, 2 runs (10 atoms, 108 k-points): 27 s (bands at 144 k-points) and 28 s (bands at 637 k-points) on 16 vCPUs.", "r²SCAN single point with band energies, 2 runs (10 atoms, 108 k-points): 10 s (bands at 31 k-points) and 10 s (bands at 30 k-points) on 4 vCPUs (AMD EPYC).", "Together these used 23 vCPU-minutes."]}}